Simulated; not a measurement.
{"material": "amorphous Nb₀.₆Ge₀.₄O₂.₃ on Si", "family": "amorphous insulators on silicon, germanium and other cubic channels", "design": {"channel": "Si", "host": "Nb", "guest": "Ge", "share": 0.4, "nitrogen": 0}, "what": "one cell of amorphous Nb₀.₆Ge₀.₄O₂.₃", "formula": "Nb18Ge12O69", "method": "Quenched from the melt with the learned potential PET-MAD, which also gave the vibrations, and relaxed with its cell in r²SCAN (our DFT code). The gap with vibrations is from one snapshot, so its difference from the gap at rest is noisy. A gap is at Γ. It passes over one filled level for every 20 anions, and up to as many empty ones that are spread over fewer than ten atoms. The number of empty levels that are passed over is 2 in r²SCAN, 2 in HSE06, and in dielectric-dependent PBE0 2 at rest and 0 in the snapshot. So those four gaps may not all end on the same level. With no empty level passed over in each, and the same filled ones, the gaps would be 3.37, 4.43, 5.55 and 5.20 eV. Our DFT code is version 0.2.0, and VASP is version 6.6.1, in our patched build r10. PET-MAD gives forces in two ways, as the gradient of its energy and by a quicker direct prediction, which needn't agree with it. This cell was quenched with the gradient, and the glasses in the method's own check against measurements with the direct forces. The optical permittivity is from r²SCAN in VASP.", "check_against_measurements": {"summary": "This method failed its check, against internal photoemission from one group on 12 channels and photoemission from seven groups on silicon. Between channels, a change in the insulator's conduction edge over the channel's valence edge was 0.68 eV off (root mean square), where 0.5 was allowed and predicting no change gives 0.70. A change of insulator was 0.69 eV off for electrons, against 0.64, and 0.87 for holes, against 0.92. Without silica, both were about twice as far off as predicting no change. Against internal photoemission, the conduction edges of insulators other than silica lay 0.5 eV too low on silicon, on average, and 0.5 eV too high on germanium. Barriers for holes were 0.7 eV too high on average, and Al₂O₃'s and HfO₂'s on silicon 0.9 to 2.3 eV too high. Nine of the alloy channels weren't compared, SiGe among them. The channel's gap, which the barrier for electrons subtracts, is unchecked, as are the density, the permittivity and the bonds.", "properties": {}}, "caveats": ["By our own rule, a cell is partly crystallised if its cations' strongest Bragg peak is over half a perfect crystal's. Glassy ones have 0.15 to 0.4 of it, and some lie between.", "The hybrid's gaps of these glasses can miss those of real films by about 2 eV either way. Silica's is 9.9 eV against a measured 8.9 (Afanas'ev and Stesmans, 2000)."], "quench_ps": 14.4, "partly_crystallised": false, "density_g_cm3": 3.622, "optical_permittivity_zz": 3.465, "gap_ev": {"r2scan": 3.648, "hse06": 4.711, "dielectric_dependent_pbe0": 5.839, "dielectric_dependent_pbe0_with_vibrations": 5.203}, "cations": {"Ge": {"anions_around": 4.0, "median_bond_angstrom": 1.745}, "Nb": {"anions_around": 5.222, "median_bond_angstrom": 1.93}}, "largest_force_left_ev_angstrom": 0.039, "structure_from_learned_potential": {"lattice_angstrom": [[11.914, 0.0, 0.0], [0.0, 11.914, 0.0], [0.0, 0.0, 11.914]], "sites_fractional": [["O", 0.1637, 0.0523, 0.033], ["Nb", 0.9238, 0.5286, 0.8716], ["O", 0.8572, 0.3413, 0.4851], ["O", 0.8446, 0.6731, 0.5131], ["Nb", 0.2116, 0.3913, 0.631], ["O", 0.0477, 0.1668, 0.8497], ["O", 0.4396, 0.5949, 0.267], ["Nb", 0.5735, 0.7709, 0.6141], ["O", 0.4509, 0.2449, 0.3505], ["O", 0.6856, 0.3763, 0.9661], ["Ge", 0.2162, 0.6841, 0.5685], ["O", 0.4398, 0.0625, 0.6655], ["O", 0.9119, 0.5994, 0.7303], ["O", 0.6731, 0.8738, 0.5639], ["O", 0.7862, 0.1641, 0.9551], ["Ge", 0.1135, 0.3583, 0.2158], ["Ge", 0.7655, 0.2889, 0.877], ["Nb", 0.1397, 0.1824, 0.9778], ["O", 0.1867, 0.857, 0.3123], ["Nb", 0.4416, 0.1831, 0.9795], ["O", 0.3698, 0.4001, 0.717], ["O", 0.54, 0.5492, 0.0417], ["O", 0.3078, 0.3404, 0.5124], ["Ge", 0.0579, 0.8256, 0.2486], ["O", 0.4633, 0.6197, 0.6181], ["O", 0.2642, 0.1081, 0.2933], ["O", 0.7905, 0.0349, 0.1643], ["O", 0.5117, 0.1883, 0.8303], ["O", 0.2999, 0.6574, 0.0961], ["O", 0.8525, 0.8327, 0.6927], ["O", 0.28, 0.2403, 0.9179], ["O", 0.7021, 0.2586, 0.7502], ["Ge", 0.9655, 0.6615, 0.4358], ["O", 0.4654, 0.7768, 0.0021], ["O", 0.9975, 0.167, 0.5495], ["O", 0.0817, 0.697, 0.513], ["O", 0.5553, 0.7158, 0.4427], ["O", 0.8733, 0.9593, 0.4762], ["O", 0.9901, 0.9552, 0.2416], ["O", 0.3687, 0.211, 0.1211], ["Nb", 0.0643, 0.1213, 0.694], ["Ge", 0.4412, 0.5315, 0.7317], ["Ge", 0.8249, 0.694, 0.6563], ["O", 0.4465, 0.3639, 0.9499], ["O", 0.2697, 0.9972, 0.5048], ["O", 0.5828, 0.1829, 0.0579], ["Nb", 0.7986, 0.9742, 0.6323], ["O", 0.0863, 0.2806, 0.0954], ["Nb", 0.4497, 0.605, 0.4269], ["Nb", 0.6943, 0.0704, 0.0488], ["O", 0.3619, 0.9029, 0.8151], ["O", 0.3069, 0.6668, 0.4489], ["O", 0.434, 0.9185, 0.3464], ["O", 0.954, 0.7575, 0.3256], ["O", 0.6837, 0.6628, 0.6675], ["O", 0.1661, 0.2441, 0.6682], ["O", 0.2321, 0.4655, 0.0209], ["Nb", 0.5818, 0.156, 0.6943], ["Ge", 0.5657, 0.4491, 0.9332], ["O", 0.5719, 0.5053, 0.7986], ["O", 0.575, 0.9879, 0.169], ["O", 0.2375, 0.8041, 0.6435], ["Ge", 0.8634, 0.1943, 0.4948], ["O", 0.3592, 0.5634, 0.8539], ["O", 0.2509, 0.3502, 0.2666], ["O", 0.0247, 0.3162, 0.3225], ["O", 0.9595, 0.53, 0.3736], ["Ge", 0.449, 0.3197, 0.4789], ["O", 0.6707, 0.026, 0.7218], ["O", 0.5605, 0.8132, 0.7777], ["O", 0.4314, 0.0316, 0.9682], ["O", 0.9178, 0.0425, 0.7078], ["O", 0.642, 0.9544, 0.9554], ["O", 0.7185, 0.9023, 0.3297], ["Nb", 0.2912, 0.4187, 0.8868], ["O", 0.1648, 0.4152, 0.7977], ["Nb", 0.8558, 0.9912, 0.3224], ["O", 0.817, 0.5846, 0.9475], ["Nb", 0.5748, 0.8837, 0.2738], ["O", 0.5374, 0.2525, 0.572], ["O", 0.0565, 0.5873, 0.9531], ["O", 0.7524, 0.128, 0.5611], ["O", 0.1729, 0.0153, 0.698], ["O", 0.0941, 0.5039, 0.1887], ["Nb", 0.4988, 0.8868, 0.8998], ["Nb", 0.1479, 0.6007, 0.0794], ["Nb", 0.2865, 0.9695, 0.3613], ["Ge", 0.9818, 0.4004, 0.4359], ["O", 0.2326, 0.5558, 0.6344], ["Ge", 0.3377, 0.2329, 0.2596], ["O", 0.8886, 0.3714, 0.8608], ["O", 0.0876, 0.7405, 0.1341], ["O", 0.8557, 0.1441, 0.353], ["O", 0.4992, 0.4563, 0.453], ["O", 0.4393, 0.8547, 0.5915], ["Nb", 0.3295, 0.944, 0.6667], ["O", 0.5658, 0.7521, 0.1918], ["Nb", 0.4577, 0.6556, 0.1162], ["O", 0.0822, 0.4163, 0.5403]]}, "structure_after_r2scan": {"lattice_angstrom": [[11.837, 0.039, -0.272], [0.039, 11.866, 0.053], [-0.272, 0.053, 11.914]], "sites_fractional": [["O", 0.1676, 0.0558, 0.0339], ["Nb", 0.9259, 0.5296, 0.8622], ["O", 0.8528, 0.3399, 0.469], ["O", 0.8343, 0.6778, 0.5017], ["Nb", 0.2062, 0.3938, 0.6328], ["O", 0.0448, 0.1676, 0.8478], ["O", 0.4355, 0.5879, 0.2673], ["Nb", 0.5701, 0.7697, 0.6128], ["O", 0.444, 0.2381, 0.3602], ["O", 0.6938, 0.3739, 0.9739], ["Ge", 0.2104, 0.6822, 0.562], ["O", 0.4409, 0.0542, 0.6866], ["O", 0.9174, 0.5934, 0.7158], ["O", 0.6685, 0.8738, 0.5626], ["O", 0.7938, 0.1628, 0.9631], ["Ge", 0.1129, 0.3637, 0.2109], ["Ge", 0.7713, 0.2883, 0.8839], ["Nb", 0.1395, 0.186, 0.9771], ["O", 0.1952, 0.8514, 0.3251], ["Nb", 0.4442, 0.1811, 0.9834], ["O", 0.3665, 0.401, 0.7236], ["O", 0.5495, 0.5466, 0.0514], ["O", 0.3015, 0.345, 0.5155], ["Ge", 0.0646, 0.8285, 0.2531], ["O", 0.4584, 0.6191, 0.6222], ["O", 0.2529, 0.1094, 0.29], ["O", 0.7982, 0.0176, 0.1625], ["O", 0.5154, 0.1942, 0.8389], ["O", 0.3023, 0.6681, 0.091], ["O", 0.8573, 0.8299, 0.6875], ["O", 0.2804, 0.2439, 0.9215], ["O", 0.7049, 0.2558, 0.756], ["Ge", 0.9535, 0.6651, 0.4258], ["O", 0.4795, 0.7719, 0.0015], ["O", 0.9978, 0.1685, 0.5472], ["O", 0.073, 0.6966, 0.5055], ["O", 0.5458, 0.7132, 0.4455], ["O", 0.878, 0.9561, 0.4786], ["O", 0.0061, 0.9638, 0.2521], ["O", 0.3754, 0.2021, 0.126], ["Nb", 0.0637, 0.1217, 0.6943], ["Ge", 0.4394, 0.5329, 0.7375], ["Ge", 0.8261, 0.6929, 0.647], ["O", 0.45, 0.3642, 0.9589], ["O", 0.2752, 0.0109, 0.5087], ["O", 0.5893, 0.1793, 0.0627], ["Nb", 0.7989, 0.9734, 0.6273], ["O", 0.0846, 0.2856, 0.0906], ["Nb", 0.4434, 0.5993, 0.4253], ["Nb", 0.6998, 0.0653, 0.0482], ["O", 0.3565, 0.885, 0.8169], ["O", 0.2976, 0.6548, 0.4459], ["O", 0.4388, 0.9371, 0.3474], ["O", 0.948, 0.768, 0.3182], ["O", 0.6857, 0.6619, 0.6656], ["O", 0.1645, 0.247, 0.6732], ["O", 0.2352, 0.4716, 0.0228], ["Nb", 0.5796, 0.1546, 0.7052], ["Ge", 0.5707, 0.4478, 0.9425], ["O", 0.5724, 0.5033, 0.8068], ["O", 0.579, 0.9819, 0.1624], ["O", 0.2312, 0.8065, 0.631], ["Ge", 0.8624, 0.1929, 0.4859], ["O", 0.3619, 0.5656, 0.8589], ["O", 0.2538, 0.3523, 0.2601], ["O", 0.0261, 0.3212, 0.316], ["O", 0.9474, 0.534, 0.3624], ["Ge", 0.4414, 0.3176, 0.4842], ["O", 0.6758, 0.0274, 0.7193], ["O", 0.5616, 0.8121, 0.776], ["O", 0.4323, 0.0301, 0.9613], ["O", 0.9208, 0.0401, 0.7059], ["O", 0.6469, 0.9553, 0.9492], ["O", 0.7216, 0.9004, 0.3315], ["Nb", 0.2915, 0.4211, 0.8914], ["O", 0.1615, 0.421, 0.7989], ["Nb", 0.8639, 0.984, 0.3229], ["O", 0.8142, 0.5885, 0.9246], ["Nb", 0.5752, 0.8876, 0.2768], ["O", 0.5288, 0.2451, 0.5795], ["O", 0.0551, 0.5959, 0.9497], ["O", 0.755, 0.126, 0.5524], ["O", 0.175, 0.0162, 0.7018], ["O", 0.0961, 0.5102, 0.1849], ["Nb", 0.501, 0.8829, 0.8972], ["Nb", 0.1498, 0.6081, 0.0767], ["Nb", 0.288, 0.9755, 0.3666], ["Ge", 0.9762, 0.4035, 0.4252], ["O", 0.2266, 0.5594, 0.6396], ["Ge", 0.3345, 0.2294, 0.2586], ["O", 0.8933, 0.3708, 0.8642], ["O", 0.09, 0.7448, 0.1386], ["O", 0.856, 0.138, 0.3465], ["O", 0.497, 0.4516, 0.4598], ["O", 0.4344, 0.8551, 0.5895], ["Nb", 0.3261, 0.9401, 0.6695], ["O", 0.5572, 0.7501, 0.2051], ["Nb", 0.4602, 0.6534, 0.1173], ["O", 0.0756, 0.4194, 0.5358]]}, "run_times": ["r²SCAN and HSE06 on the channel's crystal in our DFT code (8 atoms): 26 s on 16 vCPUs (Intel Xeon).", "melt and quench of the insulator on the channel with PET-MAD, 10 runs (213 atoms): 1,018 to 1,329 s each on 16 vCPUs (AMD EPYC).", "r²SCAN relaxation of the stack in our DFT code, 10 runs (213 atoms): 157 to 333 s each on 16 vCPUs (AMD EPYC, Intel Xeon).", "melt, quench and vibrations of the glass with PET-MAD, on its energy's gradient, 6 runs (99 atoms): 3,413 to 4,189 s each on 4 vCPUs (AMD EPYC).", "r²SCAN relaxation of the glass in our DFT code, 6 runs (99 atoms): 211 to 342 s each on 16 vCPUs (AMD EPYC, Intel Xeon).", "levels of the glass in our DFT code, once with HSE06 and twice with dielectric-dependent PBE0, 6 runs (99 atoms): 246 to 1,143 s each on 16 vCPUs (AMD EPYC, Intel Xeon)."]}